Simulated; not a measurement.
{"formula": "Ru2VGe", "space_group": "P4/mmm", "property": "optical response and colour of a metal", "method": {"name": "r²SCAN", "program": "dft", "known_error": "In our tests on 21 metals, its reflectance near 633 nm missed the measured one by 4 percentage points in the median, but by 19 to 28 in copper, TiN and AuAl₂, and in an earlier test by 38 in VN."}, "notes": ["The spectrum is that of independent particles, without local fields or spin–orbit coupling. The free electrons' damping isn't calculated, but taken as 0.1 eV. The transitions between bands are smeared by 0.1 eV, and their lifetimes, which would smooth peaks and dips, are left out.", "A reflectance is a flat surface's at normal incidence, and the colour is that of its mirror reflection in daylight. They and ε are means over polarisations. The film is free-standing and has that mean ε, and the sunlight is AM1.5G. The sphere is far smaller than the wavelength, and a value for a range is a mean over photon energy. The dip is the lowest clear local minimum from 390 to 750 nm, and its place is only rough.", "These are the figures of the magnetic order that is given, and can change much with that order. The plasma energy and colour can be far off if the moments are false.", "The lowest plasmon is taken as the first energy at which ε₁ rises through zero with an ε₂ under 2, or under 5 if that zero is sharp. The strongest peak of energy loss can lie far higher. Over 8 eV ε₁ often grazes zero, so the plasmon can be many eV wide, and another zero could have counted. Its energy hasn't been tested against measurement.", "The remaining notes are on the crystal's structure and ground state.", "r²SCAN can give a metal moments that are too large, or that the real one lacks, and can choose the wrong order."], "structure": {"cell": {"a": 4.217, "c": 3.021}, "sites": [["Ru", "2e", 0, 0.5, 0.5], ["V", "1a", 0, 0, 0], ["Ge", "1c", 0.5, 0.5, 0]], "relaxed_in": "r²SCAN", "starting_structure": "a calculated one from the Open Quantum Materials Database"}, "values": {"unscreened_plasma_energy_of_free_electrons_eV": 2.06, "least_unscreened_plasma_energy_over_polarisations_eV": 1.9, "polarisation_of_plasmon_and_onset": "along c", "lowest_plasmon_eV": 19.59, "interband_onset_eV": null, "reflectance_percent": {"450 nm": 55, "550 nm": 59, "633 nm": 56, "650 nm": 56}, "permittivity_at_633_nm": {"ε1": 22, "ε2": 31}, "dip_in_reflectance": {"wavelength_nm": 700, "reflectance_percent": 55}, "interband_ε2": {"0.5 eV": 7.4, "0.75 eV": 13, "1 eV": 24, "1.25 eV": 35, "1.5 eV": 31, "2 eV": 32, "3 eV": 25, "5 eV": 12}, "colour_CIELAB": {"L*": 81, "a*": -3, "b*": 3, "C*": 4}, "sunlight_absorbed_by_an_opaque_piece_percent": 43, "daylight_through_a_10_nm_film_percent": 11, "width_of_hyperbolic_range_eV": 0.0, "absorption_of_a_small_sphere_in_water_um2_per_um3": {"400 to 700 nm": 7.5, "700 to 1350 nm": 2.3}, "mean_interband_ε2_from_800_to_2500_nm": 23}, "ground_state": {"method": "r²SCAN", "program": "dft", "energy_above_hull_meV_per_atom": 77, "magnetic_order": "antiferromagnetic"}, "notes_on_the_results": {"notes": ["The free electrons' plasma energy is 2.06 eV (1.9 across c and 2.3 along c). The plasmon is given for light polarised along c, where the crystal conducts best. That polarisation's ε₁ first rises through zero at 0.41 eV, but with an ε₂ of 27 that is too damped to count as a plasmon. The lowest zero that is sharp, or has little loss, is the plasmon at 19.59 eV.", "Up to 8 eV, the mean ε₂ of the transitions between bands has local peaks of 36 at 1.3 eV and 37 at 2.3 eV. For light polarised along c, the ε₂ of the transitions between bands is already over 1 at 0.3 eV, the lowest energy that is looked at, so no onset is given. A clear window, in which it stays under 1 just above the plasmon, is looked for only where the plasmon lies under 5 eV.", "At 633 nm, depending on the polarisation, it reflects 57% across c and 55% along c, a contrast of 2 points.", "The absorption of a small sphere of it in water has no strong, clear peak between 0.5 and 5 eV, but rises to 45 μm² per μm³ by 5 eV. The sphere's plasmon needs ε₁ near −3.5 and a small ε₂.", "From 3.00 eV to 3.57 eV, ε₁ is negative for one polarisation and positive for another, and that is the widest of several such stretches. But to count as hyperbolic it has to be larger in size than ε₂ in both, and no such range is 0.05 eV wide. Within that stretch it comes nearest at 3.28 eV, where ε is 4.4 + 26i across c and −2.1 + 21i along c.", "The remaining notes are on the crystal's structure and ground state.", "The crystal lies 77 meV per atom above another structure of this formula, one from the Materials Project in space group Fm-3m."]}, "run_times": {"this_property": ["r²SCAN single point with independent-particle optics (8 atoms, 1,920 k-points, 960-point k-mesh for the optics, 125 bands, k·p interpolation between the k-points, spin-polarised): 98 s on 16 vCPUs (Intel Xeon)."]}}